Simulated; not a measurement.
{"formula": "K2UTiO6", "space_group": "Fm-3m", "property": "refractive index and optical absorption", "method": {"name": "r²SCAN by independent particles, moved to HSE06's gap, without excitons, local fields, phonons or spin–orbit coupling", "program": "dft", "known_error": "In our tests on 54 crystals with direct gaps over 1.2 eV, it missed the refractive index measured below the gap by 3% on average, while Abbe numbers were about a quarter too high, and absorption near the edge was often only half the measured."}, "notes": ["With an empty 5f shell, the real absorption can begin far under HSE06's gap. UO₃'s begins about 1 eV under it (Wei et al., Chem. Sci. 16, 6744, 2025), and uranyl salts absorb from 2.5 eV (Skrodzki et al., Sci. Rep. 8, 11629, 2018), though our HSE06 gives UO₂F₂ a gap of 5.0 eV. If p, d or f levels of uranium form a band edge, spin–orbit coupling mixes them, which can brighten a weak or forbidden transition, though not one that parity forbids. r²SCAN misplaces the f levels of uranium, so the transitions from or to them are unreliable.", "The onsets share the error of HSE06's gap. In our three tests on gaps that end in an empty f level, HSE06 without spin–orbit coupling lay 0 to 1.1 eV above the measured optical gap.", "The remaining notes are on the crystal's structure and ground state.", "Where empty 5f levels set the gap, that in r²SCAN can be far narrower than a hybrid functional's, and we haven't tested it against measurement.", "With spin–orbit coupling a gap in r²SCAN is usually too narrow, so it needn't be nearer the real one than the gap without."], "caution": "Some of these results are doubtful; see the notes after them.", "structure": {"cell": {"a": 8.13}, "sites": [["K", "8c", 0.25, 0.25, 0.25], ["U", "4a", 0, 0, 0], ["Ti", "4b", 0.5, 0.5, 0.5], ["O", "24e", 0.2566, 0, 0]], "relaxed_in": "r²SCAN", "starting_structure": "a calculated one from the Alexandria database"}, "values": {"refractive_index_at_long_wavelengths": 2.18, "electronic_permittivity": 4.76, "refractive_index_at_589_nm": 2.27, "abbe_number": 17, "onset_of_direct_absorption_at_1_per_μm_eV": 4.04, "onset_above_band_gap_eV": 0.5, "onset_of_direct_absorption_at_10_per_μm_eV": 4.11, "direct_absorption_at_589_nm_per_μm": 0, "efficiency_of_an_ideal_solar_cell_0.5_μm_thick_by_direct_absorption_percent": 0.1}, "ground_state": {"method": "r²SCAN", "program": "dft", "energy_above_hull_meV_per_atom": 20, "magnetic_order": "none"}, "notes_on_the_results": {"notes": ["Every transition is moved up by 1.50 eV, which makes the least direct gap 3.62 eV, as in HSE06. The band gap in HSE06 is 3.54 eV, and without phonons nothing is absorbed between the two.", "The transition across r²SCAN's least direct gap, at Γ, is forbidden or nearly so: its Kane energy 2|p|²/m is under 0.01 eV. The first transition at that point whose mean Kane energy is 1 eV or more lies 0.87 eV higher.", "Direct absorption that is under 1 per μm, but can still matter in a thick piece, begins at the least direct gap of 3.62 eV.", "Up to 11 eV, the mean ε₂, smoothed by 0.1 eV, has 5 peaks, of which the lowest in energy and the most prominent are 5.0 at 4.3 eV, 7.6 at 6.0 eV, 4.4 at 8.1 eV and 3.4 at 10.2 eV.", "Spin–orbit coupling, which is left out, narrows the least direct gap by 0.24 eV, and may move the onsets by as much."]}, "run_times": {"this_property": ["HSE06 single point with band energies (10 atoms, 4×4×4 k-mesh, bands at 1 k-point): 11 s on 16 vCPUs (AMD EPYC).", "r²SCAN single point with independent-particle optics (10 atoms, 5×5×5 k-mesh, 87 bands, k·p interpolation between the k-points): 29 s on 4 vCPUs (Intel Xeon).", "r²SCAN single point with independent-particle optics (10 atoms, 5×5×5 k-mesh, 1 k-point for the optics, 32 empty bands): 7 s on 4 vCPUs (AMD EPYC).", "Together these used 5.3 vCPU-minutes."]}}